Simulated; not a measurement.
{"series": "a molecule that passivates one dangling bond and frees an H atom (at H105, a dangling bond on Ge, backed by two Ge and one O) in a stack of HfO₂ on Ge(001), by the molecule", "what_changes": "the molecule", "about": "These values are gathered from the members' own records, and the series may have further members that aren't given here. A pair of members is compared in the methods that have both. The methods disagree on it if two put it in opposite orders, each by more than any stated margin, and it's otherwise too close to tell if one is within that margin. Signs are counted likewise. A percentage is null where the mean size is within the margin. Agreement between methods doesn't show that they're right.", "quantities": [{"quantity": "the barrier from the start, in eV", "methods_and_checks": ["Plane-wave PAW DFT, with waves that fade out about a cutoff of 510 eV and end at 561, the one k-point (¼, ¼, ¼) and 0.01 eV of Gaussian smearing. A learned potential proposed each route, and r²SCAN and HSE06 each relaxed its ends and its elastic band, unless a member's note says otherwise. The other hybrids are single points on HSE06's path, and the other functionals on r²SCAN's. Each member has its own lowest route, so the partner atoms can differ, as well as what the series changes. A route has a start and an end. Each is this route's own local minimum, with the reactants or the products side by side, and their lowest form can lie well under it. A site alone was relaxed once from the clean stack's structure, with no search for lower forms. Against 10 measured activation energies of H₂'s reaction with dangling bonds and of the H's loss, with zero-point terms, HSE06 was 0.35 eV off on average (16% of their size). That missed our marks, but beat predicting no change between like cases. The others' mean misses were: HISS 0.36 eV (17%), r²SCAN 0.39 eV (18%). At the Si and Ge of a channel, its barriers counted from H₂ in the gas were on average 0.33 eV too low (21%), and its energies to free an H atom 0.48 eV too high (18%). Some of the measured barriers count from H₂ dissolved in the oxide, which could move that first error by 0.1 eV (6%) either way. Those are all in Si, SiGe, SiC or SiO₂, and no other material's, passivant's or step's energy was checked."], "members": [{"member": "H₂", "note": "In HSE06 and r²SCAN the H that is given off ends bonded to O168, and not as a free atom. In HSE06 and r²SCAN the start lies under 0.03 eV below the top, and so is hardly a minimum. In r²SCAN the path from the start has to climb at least 0.63 eV out of a well past the top, which is more than its barrier. So no rate is given that way. In r²SCAN the path passes a well of at least 0.63 eV, so it is more than one step, and only one of its tops was climbed.", "HSE06": 0.02, "HISS": 0.02, "LC-ωPBE": 0.01, "r²SCAN": 0.02, "r²SCAN+rVV10": 0.02, "RPBE": 0.02}, {"member": "H₂O", "note": "In HSE06 and r²SCAN the start reacted as it relaxed, so it was relaxed again with Ge3–O216 held apart, at about a learned potential's distance. It is no minimum, and energies that count from it depend on that distance. In HSE06 and r²SCAN the H that is given off ends bonded to Ge11, and not as a free atom. In HSE06 and r²SCAN an atom over 5 Å away moves by over 0.4 Å between the ends, so the energies may include a change in the stack itself. In HSE06 the path from the end has to climb at least 1.28 eV out of a well past the top, which is more than its barrier. So no rate is given that way. In HSE06 the path passes a well of at least 1.28 eV, so it is more than one step, and only one of its tops was climbed. In HSE06 the path dips at least 1.28 eV under its start on that side of the top, so the barrier from that dip is higher. In r²SCAN the path from the end has to climb at least 1.21 eV out of a well past the top, which is more than its barrier. So no rate is given that way. In r²SCAN the path passes a well of at least 1.21 eV, so it is more than one step, and only one of its tops was climbed. In r²SCAN the path dips at least 1.21 eV under its start on that side of the top, so the barrier from that dip is higher. The two paths differ in whether O102–Hf162, Hf119–O190, O125–Hf166, Hf128–O196, O130–Hf197, Hf131–O143, O150–Hf202, O151–Hf177, O95–Hf177, O115–Hf197 and Hf131–O198 change, so some of the functionals' spread may come from that.", "HSE06": 0.79, "HISS": 0.83, "LC-ωPBE": 0.79, "r²SCAN": 0.79, "r²SCAN+rVV10": 0.78, "RPBE": 0.75}], "agreement": {"margin": 0.05, "all methods": {"on_each_member's_sign": {"agree": 1, "disagree": 0, "too_close_to_tell": 1}, "on_each_pair's_order": {"agree": 1, "disagree": 0}}, "HISS against HSE06": {"on_each_member's_sign": {"agree": 1, "disagree": 0, "too_close_to_tell": 1}, "on_each_pair's_order": {"agree": 1, "disagree": 0}, "mean_difference": 0.02, "mean_absolute_difference_as_percent_of_the_mean_size": 4.9, "mean_absolute_difference_in_changes_between_members_as_percent_of_their_mean_size": 5.2}, "LC-ωPBE against HSE06": {"on_each_member's_sign": {"agree": 1, "disagree": 0, "too_close_to_tell": 1}, "on_each_pair's_order": {"agree": 1, "disagree": 0}, "mean_difference": -0.005, "mean_absolute_difference_as_percent_of_the_mean_size": 1.2, "mean_absolute_difference_in_changes_between_members_as_percent_of_their_mean_size": 1.3}, "r²SCAN against HSE06": {"on_each_member's_sign": {"agree": 1, "disagree": 0, "too_close_to_tell": 1}, "on_each_pair's_order": {"agree": 1, "disagree": 0}, "mean_difference": 0.0, "mean_absolute_difference_as_percent_of_the_mean_size": 0.0, "mean_absolute_difference_in_changes_between_members_as_percent_of_their_mean_size": 0.0}, "r²SCAN+rVV10 against HSE06": {"on_each_member's_sign": {"agree": 1, "disagree": 0, "too_close_to_tell": 1}, "on_each_pair's_order": {"agree": 1, "disagree": 0}, "mean_difference": -0.005, "mean_absolute_difference_as_percent_of_the_mean_size": 1.2, "mean_absolute_difference_in_changes_between_members_as_percent_of_their_mean_size": 1.3}, "RPBE against HSE06": {"on_each_member's_sign": {"agree": 1, "disagree": 0, "too_close_to_tell": 1}, "on_each_pair's_order": {"agree": 1, "disagree": 0}, "mean_difference": -0.02, "mean_absolute_difference_as_percent_of_the_mean_size": 4.9, "mean_absolute_difference_in_changes_between_members_as_percent_of_their_mean_size": 5.2}}}, {"quantity": "the top's height over the separated reactants, with the site neutral, any molecule in the gas and any carrier at the band edge of Ge, in eV", "methods_and_checks": ["Plane-wave PAW DFT, with waves that fade out about a cutoff of 510 eV and end at 561, the one k-point (¼, ¼, ¼) and 0.01 eV of Gaussian smearing. A learned potential proposed each route, and r²SCAN and HSE06 each relaxed its ends and its elastic band, unless a member's note says otherwise. The other hybrids are single points on HSE06's path, and the other functionals on r²SCAN's. Each member has its own lowest route, so the partner atoms can differ, as well as what the series changes. A route has a start and an end. Each is this route's own local minimum, with the reactants or the products side by side, and their lowest form can lie well under it. A site alone was relaxed once from the clean stack's structure, with no search for lower forms. Against 10 measured activation energies of H₂'s reaction with dangling bonds and of the H's loss, with zero-point terms, HSE06 was 0.35 eV off on average (16% of their size). That missed our marks, but beat predicting no change between like cases. The others' mean misses were: HISS 0.36 eV (17%), r²SCAN 0.39 eV (18%). At the Si and Ge of a channel, its barriers counted from H₂ in the gas were on average 0.33 eV too low (21%), and its energies to free an H atom 0.48 eV too high (18%). Some of the measured barriers count from H₂ dissolved in the oxide, which could move that first error by 0.1 eV (6%) either way. Those are all in Si, SiGe, SiC or SiO₂, and no other material's, passivant's or step's energy was checked."], "members": [{"member": "H₂", "note": "In HSE06 and r²SCAN the H that is given off ends bonded to O168, and not as a free atom. In HSE06 and r²SCAN the start lies under 0.03 eV below the top, and so is hardly a minimum. In r²SCAN the path from the start has to climb at least 0.63 eV out of a well past the top, which is more than its barrier. So no rate is given that way. In r²SCAN the path passes a well of at least 0.63 eV, so it is more than one step, and only one of its tops was climbed.", "HSE06": 0.89, "HISS": 0.83, "LC-ωPBE": 0.85, "r²SCAN": 0.81, "r²SCAN+rVV10": 0.69, "RPBE": 1.23}, {"member": "H₂O", "note": "In HSE06 and r²SCAN the start reacted as it relaxed, so it was relaxed again with Ge3–O216 held apart, at about a learned potential's distance. It is no minimum, and energies that count from it depend on that distance. In HSE06 and r²SCAN the H that is given off ends bonded to Ge11, and not as a free atom. In HSE06 and r²SCAN an atom over 5 Å away moves by over 0.4 Å between the ends, so the energies may include a change in the stack itself. In HSE06 the path from the end has to climb at least 1.28 eV out of a well past the top, which is more than its barrier. So no rate is given that way. In HSE06 the path passes a well of at least 1.28 eV, so it is more than one step, and only one of its tops was climbed. In HSE06 the path dips at least 1.28 eV under its start on that side of the top, so the barrier from that dip is higher. In r²SCAN the path from the end has to climb at least 1.21 eV out of a well past the top, which is more than its barrier. So no rate is given that way. In r²SCAN the path passes a well of at least 1.21 eV, so it is more than one step, and only one of its tops was climbed. In r²SCAN the path dips at least 1.21 eV under its start on that side of the top, so the barrier from that dip is higher. The two paths differ in whether O102–Hf162, Hf119–O190, O125–Hf166, Hf128–O196, O130–Hf197, Hf131–O143, O150–Hf202, O151–Hf177, O95–Hf177, O115–Hf197 and Hf131–O198 change, so some of the functionals' spread may come from that.", "HSE06": 0.9, "HISS": 0.9, "LC-ωPBE": 0.88, "r²SCAN": 0.72, "r²SCAN+rVV10": 0.48, "RPBE": 1.48}], "agreement": {"margin": 0.05, "all methods": {"on_each_member's_sign": {"agree": 2, "disagree": 0}, "on_each_pair's_order": {"agree": 0, "disagree": 1}}, "HISS against HSE06": {"on_each_member's_sign": {"agree": 2, "disagree": 0}, "on_each_pair's_order": {"agree": 0, "disagree": 0, "too_close_to_tell": 1}, "mean_difference": -0.03, "mean_absolute_difference_as_percent_of_the_mean_size": 3.4, "mean_absolute_difference_in_changes_between_members_as_percent_of_their_mean_size": null}, "LC-ωPBE against HSE06": {"on_each_member's_sign": {"agree": 2, "disagree": 0}, "on_each_pair's_order": {"agree": 0, "disagree": 0, "too_close_to_tell": 1}, "mean_difference": -0.03, "mean_absolute_difference_as_percent_of_the_mean_size": 3.4, "mean_absolute_difference_in_changes_between_members_as_percent_of_their_mean_size": null}, "r²SCAN against HSE06": {"on_each_member's_sign": {"agree": 2, "disagree": 0}, "on_each_pair's_order": {"agree": 0, "disagree": 0, "too_close_to_tell": 1}, "mean_difference": -0.13, "mean_absolute_difference_as_percent_of_the_mean_size": 14.5, "mean_absolute_difference_in_changes_between_members_as_percent_of_their_mean_size": null}, "r²SCAN+rVV10 against HSE06": {"on_each_member's_sign": {"agree": 2, "disagree": 0}, "on_each_pair's_order": {"agree": 0, "disagree": 0, "too_close_to_tell": 1}, "mean_difference": -0.31, "mean_absolute_difference_as_percent_of_the_mean_size": 34.6, "mean_absolute_difference_in_changes_between_members_as_percent_of_their_mean_size": null}, "RPBE against HSE06": {"on_each_member's_sign": {"agree": 2, "disagree": 0}, "on_each_pair's_order": {"agree": 0, "disagree": 0, "too_close_to_tell": 1}, "mean_difference": 0.46, "mean_absolute_difference_as_percent_of_the_mean_size": 51.4, "mean_absolute_difference_in_changes_between_members_as_percent_of_their_mean_size": null}}}]}